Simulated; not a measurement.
{"formula": "CsZnScSe3", "space_group": "Cmcm", "property": "refractive index and optical absorption", "method": {"name": "r²SCAN+rVV10 by independent particles, moved to HSE06's gap, without excitons, local fields, phonons or spin–orbit coupling", "program": "dft", "known_error": "In our tests on 54 crystals with direct gaps over 1.2 eV, it missed the refractive index measured below the gap by 3% on average, while Abbe numbers were about a quarter too high, and absorption near the edge was often only half the measured."}, "notes": ["The onsets share the error of HSE06's gap. In our tests on 150 semiconductors to which it gave 1 to 4 eV, HSE06 missed the measured gap by 0.3 eV on average, and was up to about 1 eV too narrow in ionic ones.", "The remaining notes are on the crystal's structure and ground state.", "The gap in r²SCAN+rVV10 is typically 20 to 30% too narrow, by our tests."], "caution": "Some of these results are doubtful; see the notes after them.", "structure": {"cell": {"a": 3.979, "b": 15.824, "c": 10.48}, "sites": [["Cs", "4c", 0, 0.2564, 0.25], ["Zn", "4c", 0, 0.5391, 0.25], ["Sc", "4a", 0, 0, 0], ["Se", "4c", 0, 0.9452, 0.25], ["Se", "8f", 0, 0.3859, 0.5497]], "relaxed_in": "r²SCAN+rVV10", "starting_structure": "a calculated one, made by putting other elements into a structure from the Materials Project or the Crystallography Open Database and relaxing it with the learned potential PET-OMat"}, "values": {"refractive_index_at_long_wavelengths": 2.39, "electronic_permittivity": 5.7, "refractive_index_at_589_nm": 2.57, "refractive_index_at_589_nm_by_polarisation": {"along a": 2.65, "along b": 2.41, "along c": 2.64}, "birefringence_at_long_wavelengths": 0.162, "birefringence_at_589_nm": 0.245, "abbe_number": null, "onset_of_direct_absorption_at_1_per_μm_eV": 2.68, "onset_above_band_gap_eV": 0.08, "onset_of_direct_absorption_at_10_per_μm_eV": 3.21, "direct_absorption_at_589_nm_per_μm": 0, "efficiency_of_an_ideal_solar_cell_0.5_μm_thick_by_direct_absorption_percent": 8.8}, "ground_state": {"method": "r²SCAN+rVV10", "program": "dft", "energy_above_hull_meV_per_atom": 0, "magnetic_order": "none"}, "notes_on_the_results": {"notes": ["Every transition is moved up by 0.64 eV, which makes the least direct gap 2.66 eV, as in HSE06. The band gap in HSE06 is 2.59 eV, and without phonons nothing is absorbed between the two.", "The transition across r²SCAN+rVV10's least direct gap, at Γ, is weak: its Kane energy 2|p|²/m is 0.42 eV, as a mean over polarisations (1.3 along a, 0.00 along b and 0.00 along c). The first transition at that point whose mean Kane energy is 1 eV or more lies 0.37 eV higher.", "Some polarisation reaches 1 per μm at 2.66 eV, and at 3.03 eV all of them do, a spread of 0.38 eV. By axis, it is first reached at 2.66 eV along a, 3.03 eV along b and 3.01 eV along c.", "Up to 10 eV, the mean ε₂, smoothed by 0.1 eV, has peaks of 6.1 at 4.2 eV, 7.0 at 4.9 eV and 7.4 at 6.2 eV.", "The mean index rises by 0.1982 from 656 to 486 nm, for an Abbe number of 7.9, which doesn't count, since the crystal absorbs at or near those wavelengths.", "Sunlight (AM1.5G) offers 5.1 mA/cm² above the band gap of 2.59 eV, of which a film 500 nm thick on a mirror, with no reflection at its front, absorbs 4.2 by direct transitions. With only the radiative loss of a perfect absorber with that gap, a film's efficiency would be 8.8%.", "Spin–orbit coupling, which is left out, narrows the band gap by 0.09 eV, and may move the onsets by as much."]}, "run_times": {"this_property": ["HSE06 single point with band energies (12 atoms, 48 k-points, bands at 3 k-points): 74 s on 16 vCPUs (Intel Xeon).", "r²SCAN+rVV10 single point with independent-particle optics (12 atoms, 81 k-points, 150 bands, k·p interpolation between the k-points): 1.7 min on 4 vCPUs (Intel Xeon).", "r²SCAN+rVV10 single point with independent-particle optics (12 atoms, 81 k-points, 1 k-point for the optics, 33 empty bands): 45 s on 4 vCPUs (AMD EPYC).", "Together these used 30 vCPU-minutes."]}}